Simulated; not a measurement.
{"film": "amorphous SiO₂ of low density", "guest": "Cu", "charge": "0", "method": "Plane-wave PAW DFT in our DFT code, at Γ, in fixed periodic cells with one added atom of the guest. Many starts were proposed by a learned potential, and r²SCAN found every structure here, with a cutoff of 330 eV, coarse grids and a held total spin. Energies are single points at those structures, with a free spin and the program's search for lower electronic states, in r²SCAN, r²SCAN+rVV10 and PBEsol at 570 eV, and in HSE06 and DD-PBE0 at 510 eV. (The cutoffs are smooth, and the program's warnings quote their upper ends, 10% higher.) Another method may prefer another site, spin or path than r²SCAN's. DD-PBE0 is PBE0 with 1/ε∞ of exact exchange, here 0.51. A full shell with a wide gap was tested for a magnetic state only in r²SCAN. There is no spin–orbit coupling, and no thermal or zero-point term. A cell's highest filled and lowest empty Kohn–Sham levels are given where they lie at the guest, shifted for its images, which can put them outside the gap.", "cells": "The film is modelled by 5 periodic cells, with no surface, which were chosen from 12 for a low energy and a wide gap. Each was built from chosen groups, with no dangling bond, by Wooten, Winer and Weaire's bond switching on our own rough springs, at a chosen 1.8 g/cm³, so its chemistry is assumed, and a deposited film has more defects. The learned potential PET-MAD-S 1.6 then relaxed each, with or without a brief anneal, and kept whichever of 60 or more local disturbances lowered it, and r²SCAN+rVV10 relaxed it to zero stress. This record uses 2 of them.", "check_against_measurements": "This film and charge haven't been checked. In the method's main check, which it missed, singly charged ions' barriers in SiO₂ and As₂Se₃ were about a quarter too low. Six looser comparisons were from 56% too low to 31% too high, and four disputed or doubtful measurements were missed by factors of 2 to 9.", "known_errors": "Cells' barriers scatter by a median 21% of their mean. A missed chain leaves a barrier too high, and a missed site too low. Searched twice as hard from another seed, 11 barriers under 2.8 eV moved by a mean of 7% (37% at worst). Higher ones are usually too high: 11 moved by a mean of 12% (39% at worst), mostly downwards. The RPA, at r²SCAN's structures, differed from 113 full shells' barriers by a mean of 4%, and VASP's r²SCAN from 14 barriers by 1%. In cells four times as large, 9 barriers at charge +1 moved by a mean of 1.4%, and 3 other saddles weren't found again. Real films have rarer and deeper traps, and other defects, than a few small cells do.", "film_alone": {"atoms_in_a_cell": {"Si": 36, "O": 72}, "density_g_per_cm3": 1.97, "r²SCAN_permittivity_at_Γ_as_a_median_of_three_cells": {"static": 3.31, "optical": 1.98}, "gap_at_Γ_eV": {"r²SCAN": 6.48, "r²SCAN+rVV10": 6.36, "PBEsol": 5.73, "HSE06": 7.53, "DD-PBE0": 10.99}}, "definitions": "A cell's barrier is the highest top on the lowest chain of hops found that takes the guest from its lowest site to a site at least 10 Å away, and counts from the lowest site. The search, in r²SCAN, pulled the guest from the low sites in many directions, ran elastic bands between some of them, converged the saddles that mattered, and relaxed to both sides of each. The other methods were run only at the first site and r²SCAN's one or two highest tops, so they can miss their own highest. It's that atom's own barrier, with no field and no other defect. The charge is the whole cell's, and the barrier has no correction for its images. The film's strain energy is that of its atoms as they stand, with the guest taken away, over the untouched film. Its lasting change compares the last site with the first, each emptied and relaxed. Two of the film's atoms count as bonded up to 0.33 Å over their covalent radii's sum, unless both are Si, Ge, B or P and they share two or more N, O or C neighbours. A bond is listed as broken or made only if their distance also changes by over 0.5 Å, and a metal's contacts with metals, Si or Ge aren't listed.", "this_charge's_mean_energy_over_the_stablest_at_mid-gap_eV": {"r²SCAN": 1.42, "HSE06": 1.89}, "mean_barrier_eV": {"r²SCAN": 0.5, "r²SCAN+rVV10": 0.51, "PBEsol": 0.54, "HSE06": 0.31, "DD-PBE0": 0.28}, "methods_spread_percent_of_r²SCAN's": 52, "methods_agree_on_the_cells'_order": true, "rates": {"about": "log₁₀ of the rate a second of such a move, from each method's mean barrier, with an assumed prefactor of 10¹³ a second, no field, and the film and the charge unchanged. An error of 0.2 eV is 1.5 powers of ten at 400 °C.", "100 °C": {"r²SCAN": 6.2, "r²SCAN+rVV10": 6.1, "PBEsol": 5.7, "HSE06": 8.8, "DD-PBE0": 9.2, "r²SCAN's_slowest_and_fastest_cells": [2.2, 10.3]}, "400 °C": {"r²SCAN": 9.3, "r²SCAN+rVV10": 9.2, "PBEsol": 9.0, "HSE06": 10.7, "DD-PBE0": 10.9, "r²SCAN's_slowest_and_fastest_cells": [7.0, 11.5]}}, "by_cell": {"cell 1": {"search": "4 paths that a learned potential proposed, 195 pulls (2 of them drawing together atoms of the film that had lost a bond) and 34 bands met 74 sites and 15 converged saddles, in 6,811 force calls, until nothing was left to try.", "barrier_eV": {"r²SCAN": 0.8, "r²SCAN+rVV10": 0.78, "PBEsol": 0.77, "HSE06": 0.71, "DD-PBE0": 0.74}, "r²SCAN": {"lowest_site": {"film's_bonds_changed": {"broken": {"Si–O": 1}}, "neighbours_Å": "O 1.77, O 2.08, Si 2.24", "guest's_Bader_charge_e": 0.52, "cell's_moment_μB": 1.0, "guest's_Hirshfeld_moment_μB": 0.48, "highest_filled_level": {"over_the_film's_valence_edge_eV": 2.7, "share_on_the_guest": 0.4}, "lowest_empty_level": {"over_the_film's_valence_edge_eV": 3.91, "share_on_the_guest": 0.49}, "film's_strain_energy_eV": 5.36, "atoms_within_3.6_Å_of_the_guest_xyz": "O -0.89 -1.31 -0.79; O 0.05 0.96 1.84; Si 1.03 1.70 -1.02; Si -1.36 0.43 2.56; O -2.52 0.60 1.46; O 1.50 2.57 0.30; Si 0.73 2.49 1.71; Si -0.62 -2.67 -1.54; O -0.07 2.65 -1.76; O 2.36 1.46 -1.91; O -1.22 -1.11 3.01"}, "highest_top": {"distance_from_the_lowest_site_Å": 1.5, "film's_bonds_changed_since_then": "none", "neighbours_Å": "O 1.89, Si 2.26", "guest's_Bader_charge_e": 0.23, "cell's_moment_μB": 1.0, "guest's_Hirshfeld_moment_μB": 0.57, "highest_filled_level": {"over_the_film's_valence_edge_eV": 3.12, "share_on_the_guest": 0.57}, "lowest_empty_level": {"over_the_film's_valence_edge_eV": 4.48, "share_on_the_guest": 0.53}, "film's_strain_energy_eV": 2.72, "atoms_within_3.6_Å_of_the_guest_xyz": "O -1.38 -0.14 -1.28; Si -0.40 1.88 -1.20; O -1.25 1.79 1.64; O 0.19 3.00 -0.15; Si -1.78 -1.60 -1.83; O 0.52 1.87 -2.50; O -1.72 -2.71 -0.64; O -1.87 2.52 -1.49; Si -0.53 3.21 1.27"}, "hops": [{"top_eV": 0.8, "neighbours_at_the_top_Å": "O 1.89, Si 2.26", "next_site_eV": 0.04, "neighbours_there_Å": "O 2.19", "guest_moves_Å": 4.3, "film's_largest_move_Å": 1.3, "lesser_sites_passed": 2}, {"top_eV": 0.21, "neighbours_at_the_top_Å": "none (the nearest is O at 3.00)", "next_site_eV": 0.05, "neighbours_there_Å": "O 2.23", "guest_moves_Å": 11.0, "film's_largest_move_Å": 0.1, "lesser_sites_passed": 6}], "film's_bonds_changed_at_the_end": {"made": {"Si–O": 1}}, "lasting_change_in_the_film_eV": 0.0}}, "cell 2": {"search": "150 pulls and 14 bands met 52 sites and 22 converged saddles, in 4,870 force calls, of which the last 3,671 gained little or nothing.", "barrier_eV": {"r²SCAN": 0.2, "r²SCAN+rVV10": 0.25, "PBEsol": 0.31, "HSE06": -0.09, "DD-PBE0": -0.17}, "r²SCAN": {"lowest_site": {"film's_bonds_changed": "none", "neighbours_Å": "O 2.09, O 2.41, Si 2.45", "guest's_Bader_charge_e": 0.31, "cell's_moment_μB": 1.0, "guest's_Hirshfeld_moment_μB": 0.41, "highest_filled_level": {"over_the_film's_valence_edge_eV": 3.47, "share_on_the_guest": 0.51}, "lowest_empty_level": {"over_the_film's_valence_edge_eV": 4.79, "share_on_the_guest": 0.46}, "film's_strain_energy_eV": 1.05, "atoms_within_3.6_Å_of_the_guest_xyz": "O 0.62 1.80 -0.85; O 0.62 -1.44 1.83; Si -0.50 -2.25 0.82; O -0.66 -2.63 -0.81; Si 1.03 2.99 0.23; O 0.72 0.47 -3.07; O 1.90 2.24 1.33; Si 0.87 1.96 -2.49; O -1.94 -2.11 1.64; O -0.98 1.90 2.60; O 3.29 -1.07 -0.55; O -1.16 -1.36 -3.07"}, "highest_top": {"distance_from_the_lowest_site_Å": 7.5, "film's_bonds_changed_since_then": "none", "neighbours_Å": "none (the nearest is O at 2.86)", "guest's_Bader_charge_e": 0.08, "cell's_moment_μB": 1.0, "guest's_Hirshfeld_moment_μB": 0.76, "highest_filled_level": {"over_the_film's_valence_edge_eV": 3.73, "share_on_the_guest": 0.78}, "lowest_empty_level": {"over_the_film's_valence_edge_eV": 5.12, "share_on_the_guest": 0.7}, "film's_strain_energy_eV": 0.01, "atoms_within_3.6_Å_of_the_guest_xyz": "O -1.56 0.62 -2.32; O 2.16 1.69 0.98; O 3.01 0.57 -1.21; O -3.27 0.26 -0.38; Si 3.29 0.72 0.37; O -2.20 2.49 0.69; Si -2.85 -0.26 -1.83; O 3.30 -0.74 1.04"}, "hops": [{"top_eV": 0.17, "neighbours_at_the_top_Å": "none (the nearest is O at 2.74)", "next_site_eV": 0.09, "neighbours_there_Å": "O 2.16", "guest_moves_Å": 5.0, "film's_largest_move_Å": 0.5, "lesser_sites_passed": 5}, {"top_eV": 0.2, "neighbours_at_the_top_Å": "none (the nearest is O at 2.86)", "next_site_eV": 0.13, "neighbours_there_Å": "O 2.21", "guest_moves_Å": 5.6, "film's_largest_move_Å": 0.1, "lesser_sites_passed": 1}, {"top_eV": 0.18, "top_is": "a site with next to no barrier beside it", "neighbours_at_the_top_Å": "none (the nearest is O at 2.71)", "next_site_eV": 0.18, "neighbours_there_Å": "none (the nearest is O at 2.71)", "guest_moves_Å": 0.8, "film's_largest_move_Å": 0.0}], "film's_bonds_changed_at_the_end": "none", "lasting_change_in_the_film_eV": 0.0}}}, "run_times": ["further relaxations at one charge, in r²SCAN at the searches' cutoff, in our DFT code, 2 runs (109 atoms): 90 to 106 s each on one H200.", "a stretch of the search for hops, in r²SCAN at the searches' cutoff, in our DFT code, 3 runs (109 atoms): 518 to 889 s each on one H200.", "searches for saddles and their ends with a learned potential, and not DFT, 2 runs (109 atoms): 235 to 249 s each on one shared H100.", "saddles from proposed paths, in r²SCAN at the searches' cutoff, in our DFT code (109 atoms): 58 s on one H200.", "single points in r²SCAN, with the search for lower states, in our DFT code, 4 runs (108 to 109 atoms): 154 to 584 s each on 8 vCPUs (AMD EPYC).", "single points in r²SCAN, then r²SCAN+rVV10, then PBEsol, with the search for lower states, in our DFT code, 5 runs (109 atoms): 223 to 361 s each on 8 vCPUs (AMD EPYC, Intel Xeon).", "single points in HSE06, then DD-PBE0, with the search for lower states, in our DFT code, 5 runs (109 atoms): 28 to 55 s each on one H200.", "relaxations of the film with the guest taken out, in r²SCAN at the searches' cutoff, in our DFT code, 2 runs (108 atoms): 123 to 274 s each on 4 vCPUs (AMD EPYC)."]}